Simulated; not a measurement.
{"fragment": "SiH3N(CH3)2", "formula": "SiC2H9N", "covered_by": "iPr-amd*, 2 in the cell, or 1.3 a nm²", "abbreviations": {"iPr-amd": "N,N'-diisopropylacetamidinate, C8H17N2"}, "face": "δ-Ni₂Si(100)", "about": "Part of a network of reactions for the thermal atomic layer deposition of Ni2Si on itself. The slab was cut from the crystal at rev-vdW-DF2's lattice (a = 5.016, b = 3.715, c = 7.040 Å), and is 6.9 Å thick, with its lowest 44% of atoms held and Ni outermost. In rev-vdW-DF2 it had the lowest surface energy, by only 1 to 3%, of 57 endings of 9 low-index faces that aren't polar, each in its smallest cell, at chemical potentials midway between those of the film's equilibria with its two neighbouring solids. In rev-vdW-DF2's tests of this slab with Cl, CO and an adatom, a finer k-mesh than the energies' moved an energy of adsorption by up to 0.007 eV (0.5%), a wider cell (where the site was the same) by 0.009 eV (0.7%), and more held layers by 0.07 eV (5.0%), where the percentages are of those energies' mean size. The film is taken to be this form of the crystal, though it may grow in another, or be amorphous.", "method": "Plane-wave PAW DFT in our DFT code. rev-vdW-DF2 made the structures and vibrations, from starts that learned potentials proposed, and r²SCAN+rVV10, optB88-vdW and RPBE are single points on those structures. optB88-vdW is close kin to rev-vdW-DF2, so their agreement shows little. RPBE has no dispersion, so it binds large fragments too weakly, to the slab and to each other. A star marks what is adsorbed. Energies are electronic, with no zero-point energy unless they say so. PET-MAD ran with D3 dispersion. The slab is Ni72Si36, with its lowest 48 atoms held, in a cell of 1.57 nm² by 27.5 Å, with a dipole correction. Its k-mesh is 2×2 shifted for structures and 2×2 shifted for energies, which are extrapolated from a Gaussian smearing of 0.2 eV. Each energy had a search for lower electronic states. rev-vdW-DF2's also tested for a magnet, and the other methods have spin only where it found one. In a bond or a structure the slab's atoms are marked (s) and the layer's (l), and z is from the slab's highest atom under the layer alone. Atoms count as bonded within 1.22 times the sum of their covalent radii plus 0.1 Å, and hollows of different stacking aren't told apart. Wavenumbers are with the slab held still, so by the reduced mass the stretch of a bond to one of its atoms is too low, by up to about half where that atom is much the lighter. The layer is held still too, so the stretch of a heavy atom's bond to one of its light atoms can be several times too low. The layer's copies are spectators, and whatever the equation names is added to them. Every structure has that same count, which stay whole on the slab but are arranged anew, and its energy is taken against the layer alone, as its own search arranged it, which needn't be the lowest way. What is added can squeeze the spectators into the rest of a small cell, which can cost more than on a wide face at this coverage. Only a metal atom that is added, bare or in a complex, may bond to spectators, and not if one of its ligands is their like. Any other bond to one counts as another species, and so as another step. Whether such a layer would form, or last at a process's temperature, isn't tested here.", "the_layer_alone_in_rev-vdW-DF2": {"copies_by_their_bonds": {"N to 1 Ni; N to 1 Ni and 1 Si": 1, "N to 1 Ni; N to 1 Si": 1}}, "known_errors": ["Against 9 binding energies of H, O and small molecules on Ru, Rh and Ir, derived from measurements, the mean absolute error was 0.33 eV (29% of the mean size) in rev-vdW-DF2, 0.49 (43%) in r²SCAN+rVV10, 0.33 (29%) in optB88-vdW and 0.29 (25%) in RPBE. In rev-vdW-DF2, all of them were too strong. RPBE's error is mostly that of NH₃ and two alkanes, which it binds too weakly or not at all. In rev-vdW-DF2, 7 differences between them of over 0.2 eV (0.61 on average) were 25% off, and 100% had the right sign. So rev-vdW-DF2 missed our pass mark (0.2 eV and 25%, with differences under 50% off and 85% right in sign). Trends between faces are barely tested. No measured case had a halogen, a precursor or a large ligand, or was on Mo or a compound.", "That check is of clean faces. Among spectators only two values were checked, water's binding among O on Ru and CO's barrier to burning among O on Rh (with 0.44 of a layer, against the measured 0.5), and the mean absolute error was 0.18 eV (20% of the mean size) in rev-vdW-DF2, 0.33 (37%) in r²SCAN+rVV10, 0.18 (21%) in optB88-vdW and 0.27 (30%) in RPBE. These are too few for a pass.", "A lower arrangement may exist. A fragment that is no step's reactant has seldom had such a start.", "Of 161 random states and tops on covered faces, a search twice as long from another seed found one lower by over 0.1 eV for 29 (18%), by 1.12 eV at most, and only a higher one for 25. It found one for 1 of the 2 that had none.", "In 14 random cases with no spin in the narrower cells, VASP's r²SCAN+rVV10 gave the saddles' heights over their two ends within 0.008 eV of this program's on average (1.0% of their mean size), and 0.04 eV at worst."], "search": "The learned potential PET-MAD relaxed 56 starts, and then 48 changes to the lowest. The starts brought the free molecule down onto the layer or into a hole in it, or took its poses from the clean face, so a lower form may lie behind a barrier. Some were set aside, as it broke up (3 starts). Another learned potential relaxed the lowest again. DFT relaxed 5 of the proposed structures.", "reaction": "SiH3N(CH3)2(g) → SiH3N(CH3)2*", "its_energy_eV": {"covered": {"rev-vdW-DF2": -1.68, "r²SCAN+rVV10": -1.98, "optB88-vdW": -1.7, "RPBE": -0.54, "range": "1.44 eV, 98% of their mean size (0.30 eV without RPBE)", "signs": "agree"}, "clean": {"rev-vdW-DF2": -2.26, "r²SCAN+rVV10": -2.56, "optB88-vdW": -2.16, "RPBE": -1.14}}, "rise_from_the_clean_face_eV": {"rev-vdW-DF2": 0.57, "r²SCAN+rVV10": 0.57, "optB88-vdW": 0.46, "RPBE": 0.6, "range": "0.14 eV, 25% of their mean size (0.11 eV without RPBE)", "signs": "agree"}, "entrance": "PET-MAD pressed the molecule through the layer onto the slab and lifted it off in several ways, and DFT relaxed only the highest point of the lowest one or two, with the height of its centre held and springs that keep its bonds from stretching far, which can raise it. A point whose layer then moved by over 0.8 Å is passed over, so the easiest way in may be lower. It lay 3.4 Å from the slab, and at -0.31 eV against the free molecule in rev-vdW-DF2. So no clear barrier over the gas was seen, but the potential may hide one further in. The layer moved by up to 0.5 Å in that relaxation, so a point further in may lie higher.", "in_rev-vdW-DF2": {"bonded": "Si to 2 Ni; H to 1 Ni (×2)", "bonded_on_the_clean_face": "N to 1 Ni; Si to 2 Ni and 1 Si; H to 1 Ni (×2)", "bonds_to_the_slab_Å": {"Si10–Ni(s)": [2.31, 2.38], "H12–Ni(s)": [1.51], "H13–Ni(s)": [1.53]}, "own_bonds_Å": {"C1–N5": 1.46, "N5–C6": 1.45, "N5–Si10": 1.75, "Si10–H11": 1.5, "Si10–H12": 1.82, "Si10–H13": 1.73}, "bader_charge_e": 0.0, "bader_charges_e": {"C1": 0.34, "N5": -1.41, "C6": 0.34, "Si10": 2.17}, "work_function_eV": {"the_layer_alone": 3.38, "with_it": 3.59}, "wavenumbers_cm-1": "46 78 103 137 174 188 214 262 307 343 387 436 520 630 709 750 868 963 1043 1071 1076 1119 1156 1246 1384 1409 1415 1425 1437 1455 1743 1862 2106 2824 2856 2897 2913 3000 3022", "to_the_nearest_spectators_Å": ["H2–H(l) 2.13", "H13–H(l) 2.22"], "structure_Å": "C1 0.00 0.00 3.19; H2 0.98 0.44 3.43; H3 -0.46 -0.35 4.13; H4 0.19 -0.89 2.55; N5 -0.87 0.97 2.54; C6 -2.19 0.42 2.30; H7 -2.16 -0.46 1.62; H8 -2.64 0.09 3.25; H9 -2.85 1.17 1.85; Si10 -0.13 2.20 1.52; H11 0.53 3.19 2.43; H12 1.45 1.29 1.43; H13 -1.57 3.16 1.40; Ni(s) -1.41 3.18 -0.13; Ni(s) 1.44 1.40 -0.08; H(l) 2.27 2.11 3.72; H(l) -3.78 3.28 1.49"}, "notes": ["Some of the clean face's values are from a cell of another width."], "doubts": ["Some of these results are doubtful; see the notes after them."], "notes_on_the_results": {"doubts": ["SiH3N(CH3)2*, with the layer, moves an atom of the slab by about 1.08 Å, so it doesn't simply lie on the face as that was cut.", "In rev-vdW-DF2 1 of 5 starts of SiH3N(CH3)2* on the clean face didn't stay as they were. The lowest of those became SiH2N(CH3)2* + H*, 0.04 eV below the given state, which may be short-lived.", "On PET-MAD 17 of 112 starts of SiH3N(CH3)2* on the clean face broke up, so it may split as it lands. Its state is only the lowest that stayed whole."]}, "run_times": ["a search for a fragment's layers with the learned potential PET-MAD (216 atoms): 3,649 s on 16 vCPUs (AMD EPYC).", "anneals by molecular dynamics, and relaxations with a learned potential, and not DFT (162 atoms): 87 s on one shared H100.", "relaxations with a learned potential, and not DFT, 2 runs (162 to 175 atoms): 2 to 3 s each on one shared H100.", "rev-vdW-DF2 relaxation of a slab in our DFT code, 10 runs (162 to 175 atoms): 392 to 1,407 s each on 16 vCPUs (AMD EPYC, Intel Xeon).", "rev-vdW-DF2 single point on a slab in our DFT code, with a search for lower electronic states, 4 runs (162 to 175 atoms): 59 to 724 s each on 16 vCPUs (AMD EPYC, Intel Xeon).", "a search for a fragment's poses with the learned potential PET-MAD (121 atoms): 1,431 s on 16 vCPUs (AMD EPYC).", "a search for a fragment's poses among spectators with the learned potential PET-MAD, 2 runs (175 atoms): 2,220 to 2,535 s each on 16 vCPUs (AMD EPYC).", "r²SCAN+rVV10 single point on a slab in our DFT code, with a search for lower electronic states, 3 runs (162 to 175 atoms): 270 to 545 s each on 16 vCPUs (AMD EPYC, Intel Xeon).", "optB88-vdW single point on a slab in our DFT code, with a search for lower electronic states, 3 runs (162 to 175 atoms): 72 to 157 s each on 16 vCPUs (AMD EPYC, Intel Xeon).", "RPBE single point on a slab in our DFT code, with a search for lower electronic states, 3 runs (162 to 175 atoms): 64 to 236 s each on 16 vCPUs (AMD EPYC, Intel Xeon).", "rev-vdW-DF2 force constants of an adsorbate by finite differences in our DFT code, 3 runs (175 atoms): 693 to 2,416 s each on 16 vCPUs (AMD EPYC).", "rev-vdW-DF2 relaxation with a molecule's height held in our DFT code, with the learned potential PET-MAD choosing the steps, 2 runs (175 atoms): 330 to 749 s each on 16 vCPUs (AMD EPYC)."]}